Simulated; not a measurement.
{"formula": "Mg4Pd2Zn", "space_group": "P4/mmm", "property": "Bader charges", "method": {"name": "r²SCAN, with Bader's analysis of the density", "program": "our DFT code", "known_error": "In our tests on over 100 crystals, our DFT code's and VASP's mean charges of an element differed by 0.01 e in the median, and by about 0.3 e at most, in perchlorates, where our DFT code's match a calculation with all the electrons."}, "notes": ["Sites are numbered by element in the order of the structure's list, and are given only where an element's atoms differ by 0.05 e or more.", "A Bader charge is not an oxidation state: in a salt it's usually smaller, and in an alloy it also counts how the atoms share the space.", "Our own script averages the atoms' charges, and gives any maximum of the density on a bond between two like atoms of a non-metal or metalloid to those atoms.", "Electrons between the atoms, as in an electride, count as an atom's unless the density has a maximum there."], "values": {"mean_charges_e": {"Mg": 1.51, "Pd": -2.53, "Zn": -1.01}, "charges_of_unlike_sites_e": {"Pd1": -2.85, "Pd2": -2.2}, "mean_basin_volumes_Å3": {"Mg": 6.8, "Pd": 38.3, "Zn": 22.9}}, "structure": {"cell": {"a": 4.517, "c": 6.217}, "sites": [["Mg", "4i", 0, 0.5, 0.2412], ["Pd", "1a", 0, 0, 0], ["Pd", "1d", 0.5, 0.5, 0.5], ["Zn", "1b", 0, 0, 0.5]], "relaxed_in": "r²SCAN", "starting_structure": "a calculated one from the Alexandria database"}, "ground_state": {"method": "r²SCAN", "program": "our DFT code", "energy_above_hull_meV_per_atom": 92, "magnetic_order": "none"}, "run_times": {"this_property": ["Our DFT code, r²SCAN single point with Bader charges (7 atoms, 720 k-points): 22 s on 4 vCPUs (Intel Xeon)."]}}